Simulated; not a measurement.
{"formula": "Ba8Au2Sb", "space_group": "Cm", "property": "Bader charges", "method": {"name": "r²SCAN, with Bader's analysis of the density", "program": "our DFT code", "known_error": "In our tests on over 100 crystals, our DFT code's and VASP's mean charges of an element differed by 0.01 e in the median, and by about 0.3 e at most, in perchlorates, where our DFT code's match a calculation with all the electrons."}, "notes": ["Sites are numbered by element in the order of the structure's list, and are given only where an element's atoms differ by 0.05 e or more.", "A Bader charge is not an oxidation state: in a salt it's usually smaller, and in an alloy it also counts how the atoms share the space.", "Our own script averages the atoms' charges, and gives any maximum of the density on a bond between two like atoms of a non-metal or metalloid to those atoms.", "The values leave out spin–orbit coupling.", "The remaining notes are on the crystal's structure and ground state.", "r²SCAN can give a metal moments that are too large, or that the real one lacks, and can choose the wrong order."], "caution": "Some of these results are doubtful; see the notes after them.", "structure": {"cell": {"a": 10.04, "b": 14.279, "c": 7.894, "beta": 107.76}, "sites": [["Ba", "2a", 0, 0, 0], ["Ba", "2a", 0.2778, 0, 0.5835], ["Ba", "4b", 0.1255, 0.2985, 0.7473], ["Ba", "4b", 0.3342, 0.3655, 0.3795], ["Ba", "4b", 0.4193, 0.1446, 0.1463], ["Au", "4b", 0.1354, 0.1807, 0.3079], ["Sb", "2a", 0.6455, 0, 0.0014]], "relaxed_in": "r²SCAN", "starting_structure": "a calculated one from the Alexandria database"}, "values": {"mean_charges_e": null}, "ground_state": {"method": "r²SCAN", "program": "our DFT code", "energy_above_hull_meV_per_atom": 94, "magnetic_order": "ferromagnetic", "kind_of_order_is_decided_in_this_method": false}, "notes_on_the_results": {"notes": ["A run for this analysis departs from the ground state's: a moment differs by 2.48 μB. So one of the two isn't converged, or they are in different states. For that reason its figures, which follow, don't count as the crystal's values.", "Bader charges, in e, as each element's mean: Ba +0.75, Au −1.98 and Sb −2.02.", "Where an element's atoms differ, their charges by site are: Ba1 +0.99, Ba2 +0.87, Ba3 +0.66, Ba4 +0.72 and Ba5 +0.68.", "The atoms' regions have mean volumes, in Å³, of: Ba 46.3, Au 54.6 and Sb 59.3.", "The remaining notes are on the crystal's structure and ground state.", "The magnetic order is undecided, since the lowest states are too close to rank with confidence."]}, "run_times": {"this_property": ["Our DFT code, r²SCAN single point with Bader charges (11 atoms, 200 k-points, spin-polarised): 15 min on 16 vCPUs (Intel Xeon)."]}}